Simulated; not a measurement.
{"formula": "V3Cr2Pd", "space_group": "P4/mmm", "property": "electric field gradients and quadrupole couplings", "method": {"name": "r²SCAN", "program": "our DFT code", "known_error": "In our tests on 74 crystals, none a known magnet or with a U, 83 quadrupole couplings lay typically 10% from the measured ones, but small ones can be far off, and in four salts with nearly degenerate d orbitals Fe's Mössbauer splittings were mostly 1.6 to 3 times too large."}, "notes": ["The gradients are for atoms at rest. Vzz is the tensor's principal value of largest size. A coupling is the size of eQVzz/h, for the isotope's tabulated quadrupole moment Q (Stone, IAEA, INDC(NDS)-0833, 2021). A site's number counts its element's sites in the structure's order.", "The gradient at Pd is what is left of large parts that cancel. In our repeats of gradients over 0.3 × 10²¹ V/m² that passed our other checks, our DFT code's and VASP's sizes differed by over a quarter at 3 of 36 sites of Pd and 12 of 55 of Pt.", "The gradients are those of the magnetic state, whose order, uneven filling of the orbitals or slight distortion can give a site a gradient or an asymmetry that the structure's symmetry forbids. Where it makes a site's atoms differ, the largest is given. An NQR line leaves out the hyperfine field of that order, which would split it.", "The remaining notes are on the crystal's structure and ground state.", "r²SCAN puts the magnetic metals Cr, Fe and Co too low in energy beside many of their compounds, so one that has been made can seem unstable, most of all where that element is among its competing phases.", "r²SCAN can give a metal moments that are too large, or that the real one lacks, and can choose the wrong order."], "caution": "Some of these results are doubtful; see the notes after them.", "values": {"sites": {"V1": {"Vzz_1e21_V_per_m2": -0.62, "asymmetry": 0.0, "Vzz_axis": "along c (towards a neighbouring V)", "isotope": "51V", "quadrupole_coupling_size_MHz": 0.782, "highest_NQR_line_MHz": 0.168}, "V2": {"Vzz_1e21_V_per_m2": 1.12, "asymmetry": 0.0, "Vzz_axis": "along c", "isotope": "51V", "quadrupole_coupling_size_MHz": 1.41, "highest_NQR_line_MHz": 0.302}, "Cr": {"Vzz_1e21_V_per_m2": 1.57, "asymmetry": 0.0, "isotope": "53Cr", "quadrupole_coupling_size_MHz": 5.69, "highest_NQR_line_MHz": 2.84}, "Pd": {"Vzz_1e21_V_per_m2": -4.78, "asymmetry": 0.0, "isotope": "105Pd", "quadrupole_coupling_size_MHz": 76.3, "highest_NQR_line_MHz": 22.9}}}, "structure": {"cell": {"a": 2.977, "c": 9.059}, "sites": [["V", "1a", 0, 0, 0], ["V", "2g", 0, 0, 0.3153], ["Cr", "2h", 0.5, 0.5, 0.1629], ["Pd", "1d", 0.5, 0.5, 0.5]], "relaxed_in": "r²SCAN", "starting_structure": "a calculated one from the Alexandria database"}, "ground_state": {"method": "r²SCAN", "program": "our DFT code", "energy_above_hull_meV_per_atom": 54, "magnetic_order": "ferrimagnetic"}, "notes_on_the_results": {"notes": ["By Löwdin's projections, V1's d orbitals hold 3.89 electrons, and dxy + dx²−y² − (dxz + dyz)/2 − dz² is +0.01, with z along the axis of Vzz; V2's d orbitals hold 3.88 electrons, and dxy + dx²−y² − (dxz + dyz)/2 − dz² is +0.06, with z along the axis of Vzz. These counts move charge from anions to cations, so they compare only between sites with like neighbours, and to about 0.03 electron. A positive imbalance makes Vzz more positive, but uneven p orbitals, which aren't counted, often outweigh it.", "At Cr and Pd, a coarser mesh of k-points may change the gradient by up to a quarter, or by 0.04 × 10²¹ V/m² where it is small."]}, "run_times": {"this_property": ["Our DFT code, r²SCAN single point with electric field gradients, 2 runs (6 atoms, spin-polarised): 35 s (2,250 k-points) and 60 s (4,704 k-points) on 16 vCPUs (AMD EPYC).", "Our DFT code, r²SCAN single point (6 atoms, 1,152 k-points, spin-polarised): 80 s on 4 vCPUs (AMD EPYC).", "Together these used 31 vCPU-minutes."]}}